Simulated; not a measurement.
{"formula": "PtIn10S10", "space_group": "Pbam", "property": "spin–orbit splittings at the band edges", "method": {"name": "r²SCAN with spin–orbit coupling", "program": "dft", "known_error": "In our tests on 11 semiconductors with no atom heavier than tellurium, r²SCAN's split-off energies were typically 5% under the measured ones (in Carrier and Wei, arXiv:cond-mat/0403409), while its gaps are usually too narrow, and its spin splittings have had only one test against measurement (Sakano et al., arXiv:1205.3005)."}, "notes": ["The bands, and so the gap, were made self-consistent with spin–orbit coupling, with no atom moved.", "The crystal has an inversion, which with time reversal keeps every level twofold, so no band's spins are split.", "Coordinates of k are in the reciprocal axes of the conventional cell."], "caution": "The crystal's structure or ground state is in some doubt; see the notes after the results.", "structure": {"cell": {"a": 11.43, "b": 11.96, "c": 7.361}, "sites": [["Pt", "2a", 0, 0, 0], ["In", "4f", 0, 0.5, 0.2681], ["In", "4g", 0.1666, 0.1517, 0], ["In", "4h", 0.1419, 0.2197, 0.5], ["In", "8i", 0.1248, 0.9061, 0.2503], ["S", "4g", 0.1107, 0.6093, 0], ["S", "4h", 0.0752, 0.7671, 0.5], ["S", "4h", 0.2213, 0.0331, 0.5], ["S", "8i", 0.1678, 0.3244, 0.2193]], "relaxed_in": "r²SCAN+rVV10", "starting_structure": "a calculated one from the Open Quantum Materials Database"}, "values": {"r²SCAN_gap_without_the_coupling_eV": 0.15, "r²SCAN_gap_with_the_coupling_eV": 0.15, "valence_top_at": "zone-boundary point k = (0, 0, 0.5)", "conduction_bottom_at": "zone-boundary point k = (0, 0, 0.5)", "valence_spin_splitting_meV": 0, "valence_spin_splitting_coefficient_α_eV_Å": 0, "conduction_spin_splitting_meV": 0, "conduction_spin_splitting_coefficient_α_eV_Å": 0}, "ground_state": {"method": "r²SCAN+rVV10", "program": "dft", "energy_above_hull_meV_per_atom": 28, "magnetic_order": "none"}, "notes_on_the_results": {"notes": ["Without the coupling, the valence edge at the zone-boundary point k = (0, 0, 0.5) has three levels within 298 meV. With it, the second pair of levels there lies 134 meV lower than the first, and the third 365 meV lower. The closest fit to one threefold level has a split-off energy of 203 meV. That doesn't count as a value, since without the coupling another level lies only 113 meV beyond them, and may be among those pairs.", "Without the coupling, the conduction edge isn't a threefold level that lies clear of the other bands, so it gets no split-off energy.", "The remaining notes are on the crystal's structure and ground state.", "The ground state's band edges weren't searched for again with spin–orbit coupling, so its gap with that may be too wide.", "In r²SCAN+rVV10, a gap as narrow as this crystal's is often half the real one, or less."]}, "run_times": {"this_property": ["r²SCAN single point (42 atoms, 12 k-points): 19 s on 4 vCPUs (AMD EPYC).", "r²SCAN single point (42 atoms, 54 k-points): 13 s on 16 vCPUs (AMD EPYC).", "r²SCAN single point with band energies, 2 runs (42 atoms, 24 k-points): 19 s (bands at 36 k-points) and 20 s (bands at 4 k-points) on 16 vCPUs.", "r²SCAN+SOC single point with band energies (42 atoms, 16 k-points, with a search for the band edges over many further k-points): 56 s on 16 vCPUs (AMD EPYC).", "Together these used 30 vCPU-minutes."]}}